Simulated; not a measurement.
{"formula": "RbSn2(PO4)3", "space_group": "R-3", "property": "point defect", "of": {"defect": "Rb vacancy", "site": ["Rb", "3a", 0, 0, 0]}, "method": {"name": "HSE06 supercell at one k-point, with the atoms held where r²SCAN left them after a search in PBEsol, and corrected for its size", "program": "VASP 6.6.1, with our DFT code for the band gap and the permittivities, and pydefect 0.10.1 for the correction", "known_error": "This sort of defect wasn't checked systematically, but donors' levels deeper than 0.1 eV were 0.3 eV from measured ones on average, and anion vacancies' 0.5 eV; it binds localised holes less deeply than our study in r²SCAN, by up to 2 eV in the widest gaps."}, "notes": ["Charges from +1 to −1 were calculated, in a supercell of 108 atoms whose images lie 9.4 Å apart. There, at one mean-value k-point, away from Γ, VASP relaxed seven defect structures with PBEsol, and then, with r²SCAN, the best at each charge that the defect held. A relaxation stops, often at its first step in the second functional, once it is predicted to gain under 4 meV more in the first or 8 meV in the second, and that gain is counted. One that runs out of steps may have up to 50 meV left. The size correction (after Kumagai and Oba) uses a static permittivity of 6.7. Of two sites it is on the one that is lowest at a charge of −1, by 0.00 eV in PBEsol. Its other charges were started only there, and on another site its levels may differ.", "The remaining notes are on the crystal's structure and ground state.", "The gap in r²SCAN is typically 20 to 30% too narrow, by our tests."], "caution": "Some of these results are doubtful; see the notes after them.", "structure": {"cell": {"a": 8.332, "c": 24.115}, "sites": [["Rb", "3a", 0, 0, 0], ["Rb", "3b", 0, 0, 0.5], ["Sn", "6c", 0, 0, 0.1493], ["Sn", "6c", 0, 0, 0.3443], ["P", "18f", 0.0017, 0.2894, 0.2505], ["O", "18f", 0.0299, 0.8265, 0.0955], ["O", "18f", 0.0392, 0.2174, 0.1965], ["O", "18f", 0.0743, 0.8557, 0.3964], ["O", "18f", 0.0896, 0.8593, 0.7042]], "relaxed_in": "r²SCAN", "starting_structure": "a measured one from the Crystallography Open Database"}, "values": {"host_band_gap_eV": 5.7, "stable_charges": [0, -1], "further_charges_may_be_stable": true, "transition_levels": [{"charges": "0/-1", "above_valence_band_eV": 0.67, "below_conduction_band_eV": 5.03}]}, "ground_state": {"method": "r²SCAN", "program": "our DFT code", "energy_above_hull_meV_per_atom": 0, "magnetic_order": "none"}, "notes_on_the_results": {"notes": ["VASP then ran HSE06 on two of the defect's structures and on the perfect cell, with the atoms held. Those are the states that were stable in r²SCAN or might become so, and the hybrid hasn't tested any other charge. The valence-band top is the perfect cell's highest level, moved by r²SCAN's step from its k-point to the true top, and the gap of 5.7 eV is HSE06's by our DFT code. These values leave out spin–orbit coupling, which hardly changes the ground state's gap.", "As the Fermi level rises through the gap, the defect's charge goes from 0 to −1. (0/−1) lies 0.67 eV above the valence-band top and 5.03 eV below the conduction-band bottom. No positive state was found to be stable in the gap (but no starting structure put a second hole into the first one's distortion).", "Counting from the valence-band top, the study from r²SCAN's energies, in the same gap, has (0/−1) at 1.56 eV. That study's energy at a charge of 0 isn't plain r²SCAN's, whose self-interaction tends to spread a carrier. The trapped hole's energy is taken from its orbital, as calculated in the same structure without that carrier.", "At a charge of −1, its 12 nearest O (at first 2.80 to 3.28 Å away) move by under 0.05 Å on average. At a charge of 0, with one unpaired electron and 70% of the atoms' spin on one O, its 12 nearest O (at first 2.80 to 3.28 Å away) move by under 0.05 Å on average.", "With self-interaction taken out, the study in r²SCAN traps a hole 1.56 eV from the valence-band top, at a charge of 0. Methods can differ by half an eV or more on such a carrier, even on one structure.", "HSE06 often makes so wide a gap too narrow, by a few tenths of an eV or, in the widest, by over 2 eV, so levels may lie further from one edge or both than is given, and one just inside the true gap may be missed."]}, "run_times": {"this_property": ["Our DFT code, r²SCAN single point (36 atoms, 25 k-points): 11 s on 4 vCPUs (AMD EPYC).", "Our DFT code, HSE06 single point (36 atoms, 16 k-points): 59 s on 16 vCPUs (AMD EPYC).", "Our DFT code, r²SCAN single point with band energies (36 atoms, 50 k-points, bands at 4 k-points): 9 s on 16 vCPUs (AMD EPYC).", "Our DFT code, r²SCAN DFPT Γ-point phonons, permittivity and Born charges with their ground state (36 atoms, 25 k-points, further k-points of its own for the field's response): 83 s on 16 vCPUs (AMD EPYC).", "pydefect, finite-size charge corrections, 15 runs: 2 to 3 s each on 4 vCPUs (AMD EPYC), summing to 41 s.", "Its runs, timed or not, include those on the perfect crystal, and the semilocal search for the defect's structures."]}}